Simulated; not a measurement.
{"material": "amorphous SiO₂/largely crystalline HfO₂ with an oxide layer of 75% Mg and 25% B", "family": "dipole layers between amorphous silica and largely crystalline hafnia", "design": {"dopant": "Mg", "codopant": "B", "share": 25}, "added_cations_1e14_per_cm2": {"B": 1.81, "Mg": 5.44}, "method": "Learned potentials made this structure. NEP89 quenched the two films, and PET-MAD relaxed them, and then, with every mass set to 25 u, melted the middle of the stack at 5000 K, held it at 3200 K for 4.5 ps, cooled it to 1400 K in 9 ps and then to 100 K, and relaxed it. r²SCAN at 500 eV (PAW, Γ point, dipole correction) then relaxed it for up to 12 steps, towards 0.12 eV/Å. Atoms tagged 0 stayed where the potentials put them, and those tagged 2 moved as one body. The undoped stacks' and crystalline oxides' values were calculated beforehand in the DFT code, with the same PAW files. A threshold shift is the vacuum step of a blank, which is the same stack with a layer of HfO₂, less this stack's.", "check_against_measurements": "This method missed its check: for six elements, differences between mean shifts were 0.32 V off, where 0.25 was allowed and predicting no change gives 0.44. That supports a large change's direction, and not its size. The other quantities are unchecked.", "limits": "There is no silicon channel, gate metal or fixed charge, and the layer was put at the interface by hand. The potentials have no explicit long-range electrostatics. PET-MAD's energies favour large dipoles more than r²SCAN's do, so it probably exaggerates differences between layers. The slab's free faces can set its gap. The melt's height is fixed by an assumed volume for each oxide, which the added thickness mostly repeats.", "note": "This is one small glass. Its step scatters from glass to glass by 0.6 to 1.2 V, depending on the layer, so only the mean of many is a prediction. A state's shares are as the DFT code divides it among the atoms, and another division would give other shares.", "zero_of_the_shifts": "The blank only adds HfO₂ to HfO₂, which should shift nothing, yet its vacuum step lies 0.26 ± 0.05 V from that of the stack with no layer, for an unknown cause. So the zero of these shifts is unsure by about that much, and those from the blank were mostly more negative than the measured ones. This layer's mean shift is negative from the blank and positive from the stack with no layer, so the calculation doesn't show which way it moves a threshold.", "threshold_shift_of_all_cells_V": {"mean": -0.248, "standard_error": 0.075, "cells": 127, "mean_from_the_stack_with_no_layer": 0.017}, "r2SCAN": {"vacuum_step_hafnia_less_silica_eV": -1.149, "slab_gap_eV": 4.087, "highest_filled_state_shares": {"Si": 0.0, "O": 0.95, "Hf": 0.05, "Mg": 0.0, "B": 0.0}, "lowest_empty_state_shares": {"Si": 0.0, "O": 0.4, "Hf": 0.59, "Mg": 0.01, "B": 0.0}, "threshold_shift_V": -0.717, "largest_force_left_eV_per_angstrom": 0.103, "dopants": {"B": {"effective_coordination_number": 3.41, "oxygen_bond_angstrom": 1.428, "share_of_its_oxygens_on_Si": 0.14, "share_of_its_oxygens_on_Hf": 1.0}, "Mg": {"effective_coordination_number": 4.22, "oxygen_bond_angstrom": 2.026, "share_of_its_oxygens_on_Si": 0.46, "share_of_its_oxygens_on_Hf": 0.83}}, "Si_O_Si_bridges": 40, "oxygens_on_one_Si": 16, "O_O_bonds": 0}, "structure_from_the_learned_potentials": {"cell_angstrom": [10.5, 10.5, 28.0], "elements": "Si O O O O Si O Si O O O O O O O O Si O O O O Si Si O Si Si Si Si O O O O O O O O O Si O O O Si Si O O O Si O Si Si Si Si O O Si O O O O O O O Si Si O O Si Si O Si O O O O O O O Hf O O O O O O Hf Hf Hf Hf Hf Hf Hf O O Hf Hf Hf Hf Hf Hf Hf Hf Hf Hf O O O O O Hf O O O Hf O O Hf O O O O O O O O O O O O O Hf O O Hf O O O O O Hf O O O O O O O O Mg Mg O O O O Mg Mg Mg B Mg O B O", "tags": "00000110011001011111111110001000100000011011111001110100100101001111111022111212111212111222212111111221221221112122111222122212221122221112211211111111111111111", "positions_angstrom": [[9.438, 1.567, 7.239], [3.667, 6.087, 7.398], [10.252, 8.343, 5.618], [7.912, 2.169, 7.392], [0.241, 3.894, 8.52], [0.602, 6.977, 11.374], [4.146, 4.626, 16.63], [0.986, 3.529, 7.147], [6.335, 0.138, 7.153], [7.177, 5.481, 11.047], [4.253, 2.747, 11.062], [3.45, 8.221, 8.922], [4.907, 9.695, 5.262], [1.702, 2.255, 10.357], [9.073, 8.654, 8.118], [9.836, 0.664, 18.083], [9.379, 7.172, 16.672], [5.856, 0.689, 11.524], [0.926, 5.708, 10.38], [5.793, 2.115, 16.342], [2.636, 1.342, 12.644], [6.454, 6.789, 10.501], [6.689, 0.307, 12.86], [9.392, 7.141, 15.025], [10.228, 4.989, 9.54], [6.342, 1.71, 7.508], [2.511, 9.424, 8.332], [1.383, 8.343, 5.822], [10.168, 9.319, 13.146], [2.467, 2.821, 7.269], [5.47, 8.047, 7.202], [5.261, 2.635, 6.692], [6.122, 1.126, 14.167], [9.355, 0.16, 6.458], [1.267, 4.969, 6.472], [10.402, 2.577, 6.383], [9.43, 6.233, 8.858], [3.481, 10.419, 5.673], [10.253, 1.352, 8.633], [1.747, 10.289, 9.446], [5.443, 6.461, 9.29], [2.72, 5.62, 6.152], [2.692, 2.632, 11.632], [9.358, 4.108, 10.607], [5.873, 1.851, 9.08], [5.528, 7.355, 11.701], [7.973, 4.16, 11.502], [7.583, 8.795, 5.873], [6.082, 9.27, 6.338], [5.688, 2.076, 10.67], [5.664, 0.604, 15.716], [9.092, 7.721, 9.401], [2.229, 6.995, 5.388], [10.358, 0.613, 11.187], [9.071, 9.065, 6.529], [2.196, 9.582, 5.103], [10.431, 8.345, 17.08], [1.453, 8.596, 7.428], [3.56, 4.339, 5.485], [7.616, 7.831, 10.075], [3.37, 10.364, 7.314], [10.256, 8.058, 10.481], [4.518, 7.212, 8.211], [3.714, 2.834, 6.172], [8.249, 0.602, 12.693], [8.57, 4.205, 12.98], [9.848, 0.324, 12.71], [5.813, 7.794, 13.236], [2.179, 4.029, 12.312], [0.751, 1.011, 9.9], [0.05, 1.379, 13.772], [3.457, 1.497, 5.242], [0.302, 9.861, 20.87], [3.807, 2.087, 21.079], [6.421, 9.268, 13.245], [0.494, 3.636, 14.562], [4.394, 7.601, 14.011], [7.306, 0.615, 22.459], [7.413, 4.544, 17.992], [7.301, 9.86, 20.872], [5.322, 2.983, 19.154], [4.137, 0.057, 15.487], [2.282, 2.916, 19.305], [5.553, 7.022, 22.89], [7.626, 3.057, 16.8], [3.805, 0.613, 22.458], [7.13, 9.885, 18.557], [7.304, 6.191, 18.95], [2.272, 4.313, 15.353], [2.054, 8.452, 21.355], [9.054, 3.205, 21.375], [9.052, 4.579, 22.844], [2.055, 1.765, 22.894], [0.616, 7.818, 14.077], [5.554, 8.452, 21.355], [0.264, 5.155, 18.73], [0.754, 2.08, 17.923], [2.262, 0.886, 14.527], [5.255, 5.975, 15.498], [3.649, 4.32, 18.562], [3.83, 7.413, 18.68], [7.303, 5.871, 22.469], [3.803, 5.872, 22.469], [5.738, 8.425, 19.167], [9.053, 7.02, 22.89], [5.552, 9.826, 22.822], [6.586, 10.088, 16.575], [2.052, 4.579, 22.844], [5.555, 3.203, 21.376], [5.111, 5.846, 18.926], [9.192, 6.151, 19.455], [1.882, 6.216, 14.646], [0.303, 5.871, 22.468], [9.147, 2.53, 15.661], [3.802, 4.611, 20.89], [0.305, 0.615, 22.458], [1.862, 0.456, 18.399], [7.28, 1.65, 18.39], [6.746, 4.473, 15.411], [0.303, 4.613, 20.888], [5.553, 4.58, 22.843], [7.304, 4.613, 20.889], [2.164, 8.495, 19.236], [0.304, 2.09, 21.079], [9.057, 9.824, 22.823], [2.052, 7.021, 22.888], [1.878, 9.324, 14.737], [3.804, 7.335, 21.073], [0.303, 7.334, 21.071], [9.054, 8.45, 21.355], [0.904, 1.683, 15.895], [1.65, 3.991, 17.212], [2.056, 3.204, 21.375], [9.055, 1.764, 22.897], [7.303, 7.334, 21.072], [7.306, 2.089, 21.08], [7.835, 7.281, 17.268], [10.041, 5.73, 16.984], [0.293, 9.558, 18.644], [5.557, 1.764, 22.897], [2.055, 9.826, 22.823], [2.399, 5.892, 18.816], [8.847, 8.956, 19.244], [3.799, 9.86, 20.87], [4.242, 7.448, 16.724], [3.262, 2.588, 14.946], [10.242, 6.367, 12.628], [5.134, 3.199, 14.789], [8.248, 5.593, 14.311], [6.939, 2.964, 11.212], [6.704, 6.761, 14.094], [9.899, 3.369, 18.755], [1.882, 7.513, 12.195], [3.563, 8.688, 15.4], [3.104, 6.124, 13.016], [0.153, 4.326, 12.737], [5.961, 1.808, 18.788], [3.452, 0.78, 19.423], [4.268, 4.948, 14.14], [10.402, 2.373, 15.01], [5.329, 0.602, 18.92]]}, "structure_after_r2SCAN": {"cell_angstrom": [10.5, 10.5, 28.0], "elements": "Si O O O O Si O Si O O O O O O O O Si O O O O Si Si O Si Si Si Si O O O O O O O O O Si O O O Si Si O O O Si O Si Si Si Si O O Si O O O O O O O Si Si O O Si Si O Si O O O O O O O Hf O O O O O O Hf Hf Hf Hf Hf Hf Hf O O Hf Hf Hf Hf Hf Hf Hf Hf Hf Hf O O O O O Hf O O O Hf O O Hf O O O O O O O O O O O O O Hf O O Hf O O O O O Hf O O O O O O O O Mg Mg O O O O Mg Mg Mg B Mg O B O", "tags": "00000110011001011111111110001000100000011011111001110100100101001111111022111212111212111222212111111221221221112122111222122212221122221112211211111111111111111", "positions_angstrom": [[9.438, 1.567, 7.239], [3.667, 6.087, 7.398], [10.252, 8.343, 5.618], [7.912, 2.169, 7.392], [0.241, 3.894, 8.52], [0.656, 6.996, 11.306], [4.137, 4.598, 16.514], [0.986, 3.529, 7.147], [6.335, 0.138, 7.153], [7.186, 5.479, 11.022], [4.262, 2.769, 11.026], [3.45, 8.221, 8.922], [4.907, 9.695, 5.262], [1.698, 2.258, 10.321], [9.073, 8.654, 8.118], [9.915, 0.616, 18.006], [9.449, 7.164, 16.567], [5.847, 0.697, 11.487], [1.001, 5.753, 10.287], [5.766, 2.089, 16.297], [2.651, 1.332, 12.572], [6.468, 6.788, 10.478], [6.684, 0.308, 12.813], [9.39, 7.083, 14.926], [10.267, 5.013, 9.527], [6.342, 1.71, 7.508], [2.511, 9.424, 8.332], [1.383, 8.343, 5.822], [10.121, 9.299, 13.1], [2.467, 2.821, 7.269], [5.47, 8.047, 7.202], [5.261, 2.635, 6.692], [6.105, 1.126, 14.112], [9.355, 0.16, 6.458], [1.267, 4.969, 6.472], [10.402, 2.577, 6.383], [9.43, 6.233, 8.858], [3.481, 10.419, 5.673], [10.253, 1.352, 8.633], [1.754, 10.289, 9.443], [5.461, 6.454, 9.268], [2.72, 5.62, 6.152], [2.696, 2.635, 11.586], [9.416, 4.149, 10.63], [5.861, 1.844, 9.063], [5.53, 7.356, 11.662], [7.989, 4.164, 11.471], [7.583, 8.795, 5.873], [6.082, 9.27, 6.338], [5.692, 2.089, 10.646], [5.658, 0.585, 15.654], [9.104, 7.724, 9.397], [2.229, 6.995, 5.388], [10.35, 0.592, 11.15], [9.071, 9.065, 6.529], [2.196, 9.582, 5.103], [10.506, 8.369, 16.879], [1.453, 8.596, 7.428], [3.56, 4.339, 5.485], [7.632, 7.836, 10.076], [3.37, 10.364, 7.314], [10.288, 8.079, 10.441], [4.518, 7.212, 8.211], [3.714, 2.834, 6.172], [8.238, 0.622, 12.647], [8.557, 4.202, 12.958], [9.828, 0.308, 12.664], [5.814, 7.802, 13.191], [2.166, 4.024, 12.262], [0.755, 1.006, 9.886], [0.054, 1.366, 13.699], [3.457, 1.497, 5.242], [0.448, 9.826, 20.746], [3.952, 2.052, 20.954], [6.439, 9.266, 13.2], [0.488, 3.61, 14.486], [4.395, 7.607, 13.959], [7.45, 0.58, 22.335], [7.596, 4.522, 17.882], [7.446, 9.826, 20.748], [5.47, 2.948, 19.029], [4.131, 0.048, 15.43], [2.446, 2.848, 19.176], [5.698, 6.987, 22.766], [7.632, 3.04, 16.682], [3.95, 0.578, 22.333], [7.252, 9.843, 18.435], [7.444, 6.153, 18.869], [2.243, 4.312, 15.274], [2.199, 8.417, 21.23], [9.199, 3.17, 21.25], [9.197, 4.544, 22.719], [2.2, 1.73, 22.77], [0.613, 7.822, 14.023], [5.699, 8.417, 21.23], [0.38, 5.109, 18.636], [0.82, 2.041, 17.847], [2.256, 0.877, 14.449], [5.227, 5.975, 15.403], [3.788, 4.278, 18.463], [3.94, 7.375, 18.593], [7.448, 5.836, 22.345], [3.948, 5.837, 22.344], [5.861, 8.382, 19.055], [9.198, 6.986, 22.765], [5.697, 9.791, 22.697], [6.604, 10.058, 16.472], [2.197, 4.544, 22.719], [5.7, 3.169, 21.251], [5.236, 5.8, 18.774], [9.321, 6.126, 19.378], [1.889, 6.219, 14.576], [0.448, 5.836, 22.343], [9.148, 2.499, 15.572], [3.947, 4.577, 20.765], [0.45, 0.58, 22.333], [1.96, 0.421, 18.27], [7.388, 1.596, 18.245], [6.719, 4.455, 15.346], [0.448, 4.578, 20.764], [5.698, 4.545, 22.719], [7.449, 4.579, 20.764], [2.274, 8.457, 19.105], [0.449, 2.055, 20.955], [9.202, 9.789, 22.698], [2.198, 6.986, 22.764], [1.879, 9.323, 14.648], [3.949, 7.3, 20.948], [0.448, 7.3, 20.947], [9.199, 8.416, 21.23], [0.901, 1.653, 15.82], [1.625, 3.957, 17.129], [2.201, 3.169, 21.25], [9.2, 1.729, 22.772], [7.448, 7.3, 20.947], [7.451, 2.054, 20.956], [7.926, 7.28, 17.193], [10.154, 5.757, 16.914], [0.4, 9.513, 18.51], [5.702, 1.729, 22.772], [2.2, 9.792, 22.699], [2.526, 5.829, 18.738], [8.978, 8.892, 19.127], [3.944, 9.825, 20.745], [4.263, 7.429, 16.634], [3.239, 2.584, 14.876], [10.293, 6.355, 12.534], [5.095, 3.195, 14.751], [8.205, 5.56, 14.288], [6.968, 2.966, 11.148], [6.698, 6.759, 14.044], [10.005, 3.321, 18.755], [1.917, 7.55, 12.138], [3.545, 8.684, 15.344], [3.107, 6.128, 12.94], [0.142, 4.322, 12.674], [6.085, 1.756, 18.682], [3.561, 0.762, 19.291], [4.264, 4.941, 14.036], [10.408, 2.341, 14.927], [5.46, 0.557, 18.865]]}, "run_times": ["melt and quench of 2 cells with the learned potential PET-MAD, 64 runs (161 atoms): 2,740 to 5,607 s each on 4 vCPUs (AMD EPYC, Intel Xeon).", "r²SCAN relaxation, 128 runs (161 atoms): 110 to 922 s each on 16 vCPUs (AMD EPYC, Intel Xeon).", "HSE06 single point, 4 runs (161 atoms): 529 to 701 s each on 16 vCPUs (AMD EPYC, Intel Xeon)."]}